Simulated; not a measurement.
{"formula": "Ag3Sn", "space_group": "P-6m2", "property": "plasma frequency and Fermi velocity", "method": {"name": "r²SCAN", "program": "The DFT code and BoltzTraP2 26.3.1", "known_error": "In our tests on 28 metals, its plasma frequencies missed the measured ones by 13% in the median and were mostly too high, most of all in the magnets Fe and FeSn, at 1.7 and 2.6 times the measured."}, "notes": ["BoltzTraP2 interpolated the bands from 1352 irreducible k-points. The sums over the Fermi surface are at 300 K, without spin–orbit coupling. The plasma frequency is Drude's, unscreened. All electrons are taken to have one mean free path λ, which isn't calculated. Correlations that make electrons heavier are left out.", "The remaining notes are on the crystal's structure and ground state.", "r²SCAN puts grey tin, the reference for Sn, about 0.1 eV per atom too far below white tin, the metal (against the real difference in Mehl et al., arXiv:2010.07168). So a metal's formation energy can be about 0.1 eV too high for each Sn atom, as our fit to measured intermetallics also finds, with a wide scatter. That changes its energy above the hull only where elemental Sn is a competing phase."], "caution": "The crystal's structure or ground state is in some doubt; see the notes after the results.", "structure": {"cell": {"a": 3.083, "c": 9.501}, "sites": [["Ag", "1a", 0, 0, 0], ["Ag", "2h", "1/3", "2/3", 0.2367], ["Sn", "1b", 0, 0, 0.5]], "relaxed_in": "r²SCAN", "starting_structure": "a calculated one from the Alexandria database"}, "values": {"plasma_frequency_eV": 8.57, "rms_fermi_velocity_1e5_m_per_s": 13.8, "resistivity_times_mean_free_path_1e-16_ohm_m2": 9.52, "lowest_plasma_frequency_eV": 7.79, "highest_plasma_frequency_eV": 8.93, "resistivity_times_mean_free_path_along_best_axis_1e-16_ohm_m2": 8.7, "resistivity_times_mean_free_path_along_worst_axis_1e-16_ohm_m2": 11.7}, "ground_state": {"method": "r²SCAN", "program": "dft", "energy_above_hull_meV_per_atom": 129, "magnetic_order": "none"}, "notes_on_the_results": {"notes": ["The plasma frequency is 8.93 eV in the ab plane and 7.79 along c, with a root mean square of 8.57. On their own k-mesh, these sums have 0.29 states per eV and atom at the Fermi level.", "The resistivity times λ is 8.70 × 10⁻¹⁶ Ω m² in the ab plane and 11.7 along c, with a harmonic mean of 9.52.", "The remaining notes are on the crystal's structure and ground state.", "Another structure of this formula, one built by analogy in space group Cmcm, lies 110 meV per atom below the crystal.", "Another structure of this formula, a measured one (COD 9011118) in space group Pmmn, lies 108 meV per atom below the crystal."]}, "run_times": {"this_property": ["r²SCAN single point with band energies, 6 runs (4 atoms, 676 k-points): from 7 s (bands at 81 k-points) to 12 s (bands at 320 k-points) on 4 vCPUs (AMD EPYC), summing to 64 s.", "r²SCAN single point with band energies (4 atoms, 676 k-points, bands at 1,352 k-points): 14 s on 16 vCPUs (Intel Xeon).", "BoltzTraP2, band interpolation and Boltzmann transport, 4 runs (4 atoms, 3 bands): from 14 s (81 irreducible k-points) to 32 s (1,352 irreducible k-points) on 4 vCPUs (AMD EPYC), summing to 76 s.", "Together these used 13 vCPU-minutes."]}}